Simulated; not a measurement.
{"formula": "SrAgAu", "space_group": "P-6m2", "property": "Mössbauer parameters", "of": {"nucleus": "197Au"}, "method": {"name": "r²SCAN", "program": "dft", "known_error": "Those of linear gold(I) were 11 to 38% too small, and those of square-planar gold(III) up to 1.9 mm/s off, most of all where the measured one is near zero."}, "notes": ["Spin–orbit coupling is left out, which can move the gradients at and beside Au. In our tests it moved some heavy elements' by next to nothing, and Bi's in Bi₂Se₃ by over half.", "The line was fitted to shifts from −1.47 to +2.45 mm/s, so one outside that range may be further off."], "caution": "The crystal's structure or ground state is in some doubt; see the notes after the results.", "structure": {"cell": {"a": 4.75, "c": 3.974}, "sites": [["Sr", "1a", 0, 0, 0], ["Ag", "1d", "1/3", "2/3", 0.5], ["Au", "1f", "2/3", "1/3", 0.5]], "relaxed_in": "r²SCAN", "starting_structure": "a calculated one from the Alexandria database"}, "values": {"sites": {"Au": {"isomer_shift_mm_per_s": null, "quadrupole_splitting_mm_per_s": 2.45, "Vzz_1e21_V_per_m2": 23.1, "asymmetry": 0, "Vzz_axis": "along c"}}}, "ground_state": {"method": "r²SCAN", "program": "dft", "energy_above_hull_meV_per_atom": 17, "magnetic_order": "none"}, "notes_on_the_results": {"notes": ["The parameters are for atoms at rest. Velocities are for the γ ray of 77.3 keV. The splitting has the sign of eQVzz, for the ground level's tabulated quadrupole moment Q of +547 mb (Stone, IAEA, INDC(NDS)-0833, 2021).", "At Au the isomer shift comes out as +5.59 mm/s.", "By Löwdin's projections in the DFT code, Au's d orbitals hold 9.75 electrons, and dxy + dx²−y² − (dxz + dyz)/2 − dz² is −0.02, with z along the axis of Vzz. These counts move charge from anions to cations, so they compare only between sites with like neighbours, and to about 0.03 electron. A positive imbalance makes Vzz more positive, but uneven p orbitals, which aren't counted, often outweigh it.", "The isomer shift is against a source in Pt, from the density at the nucleus by a straight line that is fitted to the measured shifts of 12 sites. It misses those by nearly a fifth of their range, so the shift isn't given as a value.", "The remaining notes are on the crystal's structure and ground state.", "The crystal lies 17 meV per atom above another structure of this formula, one built by analogy with a form of SrAuIn, in space group Pnma."]}, "run_times": {"this_property": ["r²SCAN single point with electric field gradients (3 atoms, 16,128 k-points): 81 s on 4 vCPUs (Intel Xeon).", "r²SCAN single point with electric field gradients on a coarser k-mesh as a check (3 atoms, 6,069 k-points): 46 s on 4 vCPUs (Intel Xeon).", "r²SCAN single point (3 atoms, 3,332 k-points): 18 s on 4 vCPUs (AMD EPYC).", "Together these used 9.7 vCPU-minutes."]}}